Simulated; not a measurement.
{"formula": "Y2Rh4In3", "space_group": "Cmce", "property": "optical response and colour of a metal", "method": {"name": "r²SCAN", "program": "dft", "known_error": "In our tests on 21 metals, its reflectance near 633 nm missed the measured one by 4 percentage points in the median, but by 19 to 28 in copper, TiN and AuAl₂, and in an earlier test by 38 in VN."}, "notes": ["The spectrum is that of independent particles, without local fields or spin–orbit coupling. The free electrons' damping isn't calculated, but taken as 0.1 eV. The transitions between bands are smeared by 0.1 eV, and their lifetimes, which would smooth peaks and dips, are left out.", "A reflectance is a flat surface's at normal incidence, and the colour is that of its mirror reflection in daylight. They and ε are means over polarisations. The film is free-standing and has that mean ε, and the sunlight is AM1.5G. The sphere is far smaller than the wavelength, and a value for a range is a mean over photon energy.", "The lowest plasmon is taken as the first energy at which ε₁ rises through zero with an ε₂ under 2, or under 5 if that zero is sharp. The strongest peak of energy loss can lie far higher. Over 8 eV ε₁ often grazes zero, so the plasmon can be many eV wide, and another zero could have counted. Its energy hasn't been tested against measurement."], "structure": {"cell": {"a": 5.881, "b": 16.887, "c": 7.066}, "sites": [["Y", "8f", 0, 0.1005, 0.4154], ["Rh", "8e", 0.25, 0.4238, 0.25], ["Rh", "8f", 0, 0.1621, 0.0328], ["In", "4a", 0, 0, 0], ["In", "8e", 0.25, 0.2641, 0.25]], "relaxed_in": "r²SCAN", "starting_structure": "a guess, made by putting other elements into a known structure and scaling its cell"}, "values": {"unscreened_plasma_energy_of_free_electrons_eV": 2.6, "least_unscreened_plasma_energy_over_polarisations_eV": 2.3, "polarisation_of_plasmon_and_onset": "along c", "lowest_plasmon_eV": 13.09, "interband_onset_eV": null, "reflectance_percent": {"450 nm": 49, "550 nm": 55, "633 nm": 57, "650 nm": 57}, "permittivity_at_633_nm": {"ε1": -3.5, "ε2": 19}, "interband_ε2": {"0.5 eV": 83, "0.75 eV": 57, "1 eV": 52, "1.25 eV": 33, "1.5 eV": 24, "2 eV": 19, "3 eV": 12, "5 eV": 6.7}, "plasmonic_quality_−ε1/ε2_at_633_nm": 0.18, "colour_CIELAB": {"L*": 79, "a*": -1, "b*": 5, "C*": 5}, "sunlight_absorbed_by_an_opaque_piece_percent": 40, "daylight_through_a_10_nm_film_percent": 25, "width_of_hyperbolic_range_eV": 0.0, "absorption_of_a_small_sphere_in_water_um2_per_um3": {"400 to 700 nm": 18, "700 to 1350 nm": 5.0}, "mean_interband_ε2_from_800_to_2500_nm": 46}, "ground_state": {"method": "r²SCAN", "program": "dft", "energy_above_hull_meV_per_atom": 60, "magnetic_order": "none"}, "notes_on_the_results": {"notes": ["The free electrons' plasma energy is 2.60 eV (2.3 along a, 2.6 along b and 2.9 along c). The plasmon is given for light polarised along c, where the crystal conducts best. That polarisation's ε₁ first rises through zero at 0.26 eV, but with an ε₂ of 162 that is too damped to count as a plasmon. The lowest zero that is sharp, or has little loss, is the plasmon at 13.09 eV.", "For light polarised along c, the ε₂ of the transitions between bands is already over 1 at 0.3 eV, the lowest energy that is looked at, so no onset is given. A clear window, in which it stays under 1 just above the plasmon, is looked for only where the plasmon lies under 5 eV.", "At 633 nm, depending on the polarisation, it reflects 58% along a, 60% along b and 53% along c, a contrast of 7 points.", "The absorption of a small sphere of it in water has no strong, clear peak between 0.5 and 5 eV, but rises to 77 μm² per μm³ by 5 eV. The sphere's plasmon needs ε₁ near −3.5 and a small ε₂.", "From 0.50 eV to 1.07 eV, ε₁ is negative for one polarisation and positive for another, and that is the widest of several such stretches. But to count as hyperbolic it has to be larger in size than ε₂ in both, and no such range is 0.05 eV wide. Within that stretch it comes nearest at 0.88 eV, where ε is 12 + 47i along a, −0.41 + 55i along b and −16 + 56i along c."]}, "run_times": {"this_property": ["r²SCAN single point with independent-particle optics (18 atoms, 162 k-points, 292 bands, k·p interpolation between the k-points): 2.6 min on 16 vCPUs (Intel Xeon)."]}}